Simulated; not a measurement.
{"material": "amorphous Si₅₀B₄₅K₅ oxide", "nominal_atomic_percent": {"B": 16.67, "K": 1.85, "O": 62.96, "Si": 18.52}, "how_its_cells_were_made": "The learned potential PET-MAD-S 1.6 cooled 6 melts of about 98 atoms (starting temperature 4100 to 4500 K) at 110 to 120 K/ps, with its pressure corrected to DFT's, to 45% of their starting temperature, and then to 300 K in a few ps. VASP, in r²SCAN+rVV10 without spin, then relaxed each glass's atoms and volume at 0 K. Springs kept the hot anions from pairing. So fast a quench leaves more disorder than a real glass has, and the composition may really crystallise or unmix.", "caution": "Some of these results are doubtful; see the notes after them.", "cell": "Number 2 of 6. One cell's values scatter about the glass's.", "atoms_in_the_cell": {"B": 16, "K": 2, "O": 61, "Si": 18}, "structure": {"method": "A learned potential's quench, last relaxed in r²SCAN+rVV10 by our DFT code.", "cubic_cell_side_angstrom": 11.05, "positions_angstrom": {"B": [[0.81, 7.11, 9.97], [3.05, 0.22, 3.79], [10.42, 3.53, 4.52], [7.97, 9.64, 0.28], [3.51, 8.9, 4.27], [9.34, 1.34, 7.83], [5.66, 10.36, 11.01], [3.74, 9.27, 0.94], [8.05, 7.96, 2.19], [0.38, 7.73, 1.26], [1.2, 4.13, 8.29], [11.01, 6.7, 5.54], [10.45, 9.82, 0.17], [8.82, 7.17, 4.54], [6.49, 2.77, 4.4], [6.57, 6.21, 1.09]], "K": [[0.91, 4.14, 1.22], [8.17, 1.86, 10.62]], "O": [[3.23, 8.04, 1.24], [1.1, 5.94, 5.42], [4.12, 4.74, 0.02], [2.91, 5.63, 2.2], [2.16, 4.53, 7.43], [0.54, 6.81, 0.24], [10.74, 8.87, 1.12], [3.24, 7.63, 3.88], [2.92, 10.36, 0.85], [8.57, 5.07, 6.99], [1.85, 0.77, 8.88], [3.95, 2.28, 9.04], [6.23, 0.04, 5.75], [10.94, 4.54, 8.1], [6.47, 5.94, 10.8], [7.92, 7.17, 5.57], [8.55, 0.61, 7.0], [1.49, 3.33, 9.36], [0.54, 9.74, 7.85], [6.55, 3.14, 0.89], [3.76, 0.64, 4.89], [4.78, 3.35, 6.8], [9.24, 10.36, 0.01], [2.81, 9.92, 3.63], [10.01, 6.45, 4.66], [6.34, 1.65, 7.9], [10.88, 7.65, 6.5], [9.07, 2.69, 7.97], [7.28, 2.39, 5.47], [10.32, 3.45, 5.81], [4.53, 6.12, 8.94], [2.89, 7.03, 7.09], [4.23, 10.71, 7.35], [6.4, 9.43, 8.22], [7.69, 6.76, 1.61], [4.92, 10.83, 9.92], [7.39, 7.03, 8.2], [5.87, 3.99, 4.49], [4.79, 1.11, 1.35], [8.61, 7.9, 3.44], [2.46, 1.84, 0.21], [3.64, 5.17, 5.36], [10.57, 3.5, 3.31], [0.98, 7.41, 2.46], [9.05, 8.98, 7.98], [4.45, 9.18, 5.2], [2.09, 6.86, 9.57], [5.93, 3.96, 9.14], [7.93, 9.16, 1.62], [3.89, 8.66, 8.92], [6.32, 1.99, 3.32], [6.95, 10.68, 0.06], [5.08, 9.37, 0.74], [7.81, 8.58, 10.32], [10.87, 7.55, 9.16], [5.52, 5.91, 1.95], [6.0, 5.67, 6.49], [2.62, 1.06, 2.8], [10.31, 0.85, 8.63], [4.32, 3.46, 2.3], [0.44, 10.28, 10.43]], "Si": [[7.67, 8.53, 8.75], [3.2, 0.85, 1.28], [4.67, 10.68, 5.8], [0.52, 10.92, 8.96], [7.09, 1.17, 6.52], [3.37, 7.18, 8.63], [2.59, 7.19, 2.46], [5.24, 2.8, 8.24], [10.57, 8.47, 7.85], [4.28, 4.92, 1.64], [7.46, 6.25, 6.81], [5.29, 5.17, 10.01], [4.89, 9.91, 8.6], [9.69, 3.99, 7.24], [2.49, 2.05, 9.63], [2.44, 5.69, 6.3], [5.59, 2.46, 1.9], [5.08, 4.57, 5.77]]}}, "density": {"method": "The volume that VASP's r²SCAN+rVV10 gave after the learned potential's quench.", "known_error": "It was 4% from the measured density (root mean square) in 45 oxide glasses and dense films.", "g_per_cm3": 2.13}, "thermal_conductivity": {"method": "Calculated by the harmonic theory of Allen and Feldman, in r²SCAN+rVV10 without spin, by our plane-wave PAW DFT code. That relaxed the cell's atoms again at its volume, to 0.003 eV/Å, and found its force constants by perturbation theory, at 500 eV and Γ. They were interpolated to 4×4×4 wavevectors, with the long-ranged forces of the Born charges. A mode's diffusivity sums its couplings to the others by the heat flux, and we gave that sum's delta function a Gaussian's standard deviation of 1.7 meV, which is four spacings of the lower half of the modes. The modes have Bose–Einstein statistics, and the structure is frozen at every temperature. Anharmonicity, the long free paths of sound waves, any electrons' heat and a film's interfaces are left out.", "known_error": "It usually reads low, and it failed its check on films. For about 55 bulk oxide glasses at room temperature, it gave a median 0.8 of the measured value, and 0.65 to 1.1 for eight in ten. About a quarter of those were measured as diffusivities, which we multiplied by our own heat capacities. For 19 oxide and nitride films the median was 0.8 too, but that range was 0.5 to 1.6, and it predicted the changes between one laboratory's films no better than assuming none. In–Zn and In–Ga–Zn oxides read 0.45 to 0.75, and no oxide of Hf or Zr could be checked. Other temperatures are nearly unchecked, and the cold values can be much lower still, as Si₃N₄'s was at 100 K.", "at_300_k_w_per_m_k": 0.627, "along_x_y_and_z_at_300_k_w_per_m_k": [0.676, 0.62, 0.585], "by_temperature_w_per_m_k": {"100 K": 0.307, "150 K": 0.421, "200 K": 0.507, "250 K": 0.574, "300 K": 0.627, "400 K": 0.706, "500 K": 0.759, "600 K": 0.796}}, "dielectric_response": {"method": "Perturbation theory in r²SCAN+rVV10 by our DFT code, on a shifted 2×2×2 mesh, with the ions' part from the harmonic modes at Γ. One soft mode can dominate that part in a cell.", "known_error": "These weren't themselves checked against measurements. In 356 oxide cells both constants were a median 2% above those of a method in VASP, whose static constant erred by about 25% against measured oxides. That one was 1.6 to 1.8 times too high for five of nine films with much La or Zr, and only 0.4 to 0.6 of the four highest measured constants, those of Nb₂O₅, SrTa₂O₆, LaLuO₃ and a bismuth borate.", "electronic_dielectric_constant": 2.17, "static_dielectric_constant": 4.14, "mean_born_charges_e": {"B": 2.18, "K": 1.21, "O": -1.56, "Si": 3.21}}, "notes_on_the_results": {"caution": ["In this cell, as last relaxed in r²SCAN+rVV10 by our DFT code, boron has only two neighbours within 2 Å at 1 of 16 sites. The learned potential's fast quench often leaves such atoms, which a real glass needn't have. In r²SCAN+rVV10, cells with them typically have a harmonic mode at 1,800 to 2,100 cm⁻¹, which cells without them lack."]}, "run_times": ["r²SCAN+rVV10 relaxation, perturbation theory with a field and Allen–Feldman sums in our DFT code (97 atoms): 383 s on 16 vCPUs (AMD EPYC)."]}